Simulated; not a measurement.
{"formula": "Sr2Cu4BiAs3", "space_group": "P-4m2", "property": "relaxed structure and formation energy", "method": {"name": "r²SCAN", "program": "dft", "known_error": "On compounds other than oxides and halides in our tests, it missed measured formation enthalpies by 0.06 eV per atom and volumes by 1.6% on average. Its competing phases and elements may have used any of our builds. Put on one zero, their energies agreed within 0.13 meV per atom in nine of ten, but about one magnetic run in fifty ended in another state."}, "notes": ["A learned potential took the relaxation's first steps, and DFT finished it. No distortion of lower symmetry was looked for, except any that an order of spins or orbitals brings, so the crystal may be unstable against one.", "The values with spin–orbit coupling rest on a further run, with no atom moved. All the others leave it out.", "The hull is built from a list of measured and predicted phases of these elements, in the same method. Most of those were relaxed by a learned potential and then loosely by DFT, which in a few left the potential's cell as it was.", "In our tests the cohesive energies of 22 transition metals missed by 0.4 eV per atom on average, and a compound carries its elements' errors in proportion.", "Without spin–orbit coupling, which lowers free atoms of Tl, Pb, Bi and Po, the cohesive energy is too high.", "The states at the Fermi level are averaged over about 0.1 eV.", "A label such as Cu1 counts that element's sites, in the structure's order.", "Our list of phases has no other structure of this formula, so none was compared."], "values": {"formation_energy_eV_per_atom": -0.522, "energy_above_hull_meV_per_atom": 65, "cohesive_energy_eV_per_atom": 3.53, "band_gap_eV": 0.0, "states_at_fermi_level_per_eV_per_atom": 0.26, "unenhanced_sommerfeld_coefficient_mJ_per_K2_per_mol_of_atoms": 0.62, "density_g_per_cm3": 7.15, "volume_Å3_per_atom": 20.06, "magnetic_order": "none", "formation_energy_with_spin_orbit_eV_per_atom": -0.513, "band_gap_with_spin_orbit_eV": 0.0, "states_at_fermi_level_with_spin_orbit_per_eV_per_atom": 0.26, "dimensions_of_bonding": 3, "is_polar": false, "nearest_neighbours_Å": {"Cu–As": 2.38, "Cu–Bi": 2.68, "Sr–Cu": 3.24}, "neighbours": {"Sr": "8 Cu (4 at 3.24 and 4 at 3.35 Å), 6 As (4 at 3.28 and 2 at 3.59 Å) and 2 Bi at 3.59 Å [1 more As at 3.71 Å]", "Cu1 and Cu2": "4 As at 2.55 Å, 4 Cu at 3.09 Å and 4 Sr at 3.24 Å [CuAs₄ tetrahedron, angles 105 to 118°]", "Cu3": "3 As (1 at 2.38 and 2 at 2.68 Å), 2 Bi at 2.68 Å and 4 Sr at 3.35 Å", "Bi": "4 Cu at 2.68 Å, 4 As at 3.09 Å and 4 Sr at 3.59 Å", "As1": "4 Cu at 2.68 Å, 4 Bi at 3.09 Å and 4 Sr at 3.59 Å [distorted AsCu₄Bi₄Sr₄ cuboctahedron]", "As2": "5 Cu (1 at 2.38 and 4 at 2.55 Å) and 4 Sr at 3.28 Å"}, "lowest_mixture_of_other_formulas": [{"formula": "SrCu2As2", "space_group": "P4/nmm", "share_of_atoms": 0.5, "formation_energy_eV_per_atom": -0.609, "structure_is_by_analogy": true}, {"formula": "SrCuAs", "space_group": "P6_3/mmc", "share_of_atoms": 0.3, "formation_energy_eV_per_atom": -0.944, "structure_is_from": "the Materials Project"}, {"formula": "Bi", "share_of_atoms": 0.1}, {"formula": "Cu", "share_of_atoms": 0.1}], "energy_above_that_mixture_meV_per_atom": 65}, "structure": {"cell": {"a": 4.371, "c": 10.5}, "sites": [["Sr", "2g", 0, 0.5, 0.2281], ["Cu", "1a", 0, 0, 0], ["Cu", "1b", 0.5, 0.5, 0], ["Cu", "2g", 0, 0.5, 0.6483], ["Bi", "1c", 0.5, 0.5, 0.5], ["As", "1d", 0, 0, 0.5], ["As", "2g", 0, 0.5, 0.8752]], "relaxed_in": "r²SCAN", "before_relaxation": {"source": "a calculated one from the Alexandria database", "space_group": "P-4m2", "cell": {"a": 4.402, "c": 10.631}, "sites": [["Sr", "2g", 0, 0.5, 0.228], ["Cu", "1a", 0, 0, 0], ["Cu", "1b", 0.5, 0.5, 0], ["Cu", "2g", 0, 0.5, 0.6498], ["Bi", "1c", 0.5, 0.5, 0.5], ["As", "1d", 0, 0, 0.5], ["As", "2g", 0, 0.5, 0.8759]]}}, "notes_on_the_results": {"notes": ["Through its 6 As, Sr shares faces with 2 Sr, edges with 2 Sr, 9 Cu and 2 Bi, and corners with 8 Sr (Sr–As–Sr 129 to 141°), 10 Cu and 4 Bi. Through their 4 As, Cu1 and Cu2 each share edges with 4 Sr and 4 Cu, and corners with 8 Sr and 8 Cu (Cu–As–Cu 118 to 121°). Through its 3 As, Cu3 shares edges with 5 Sr and 2 Bi, and corners with 2 Sr, 10 Cu (Cu–As–Cu 109 to 121°) and 4 Bi. Through its 4 As, Bi shares edges with 4 Sr, 4 Cu and 4 Bi, and corners with 8 Sr, 8 Cu and 4 Bi (Bi–As–Bi 180°).", "The formation energy is relative to fcc Sr (ferromagnetic in r²SCAN, unlike the real metal; the moments lower that metal by about 8 meV per Sr atom), fcc Cu, rhombohedral Bi and black As (not its usual form).", "No lower state came from starting with parallel spins.", "Its electrons could fill whole bands, but these overlap the next by at least 1.19 eV."]}, "run_times": {"relaxation_and_ground_state": ["The learned potential PET-MAD, first guess at the structure, which DFT may not use (10 atoms): 14 s on 4 vCPUs (Intel Xeon).", "r²SCAN single point, 5 runs (10 atoms): from 20 s (192 k-points, light settings) to 30 s (192 k-points, spin-polarised, light settings) on 4 vCPUs (Intel Xeon), summing to 2.2 min.", "r²SCAN relaxation (10 atoms, 196 k-points, 4 steps): 10 s on 16 vCPUs (AMD EPYC).", "r²SCAN single point with band energies (10 atoms, 256 k-points, bands at 115 k-points): 18 s on 16 vCPUs (AMD EPYC).", "r²SCAN single point with density of states (10 atoms, 147 k-points, 1,176-point k-mesh for the density of states): 15 s on 16 vCPUs (AMD EPYC).", "r²SCAN+SOC single point with density of states (10 atoms, 147 k-points, 1,176-point k-mesh for the density of states): 45 s on 16 vCPUs (AMD EPYC).", "Together these used 33 vCPU-minutes."]}}